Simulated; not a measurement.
{"formula": "CdZnS2", "space_group": "P-4m2", "property": "point defect", "of": {"defect": "interstitial S"}, "method": {"name": "HSE06 supercell at one k-point, with the atoms held where r²SCAN left them after a search in PBEsol, and corrected for its size", "program": "VASP 6.6.1, with our DFT code for the band gap and the permittivities, and pydefect 0.10.1 for the correction", "known_error": "This sort of defect wasn't checked systematically, but donors' levels deeper than 0.1 eV were 0.3 eV from measured ones on average, and anion vacancies' 0.5 eV."}, "notes": ["Charges from +2 to −2 were calculated, in a supercell of 48 atoms whose images lie 10.5 Å apart. There, at one k-point, VASP relaxed 17 defect structures with PBEsol, and then, with r²SCAN, the best at each charge that the defect held. A relaxation stops, often at its first step in the second functional, once it is predicted to gain under 4 meV more in the first or 8 meV in the second, and that gain is counted. One that runs out of steps may have up to 50 meV left. The size correction (after Kumagai and Oba) uses a static permittivity of 8.8 to 9.1 by axis.", "Each charge's spin was chosen in PBEsol, at a k-point that splits degenerate levels, so a higher one may be the true one. Only a few of its possible places were calculated, so a lower one may have been missed. Only the nearest neighbours are listed, so longer bonds may be left out.", "The remaining notes are on the crystal's structure and ground state.", "The gap in r²SCAN is typically 20 to 30% too narrow, by our tests."], "caution": "Some of these results are doubtful; see the notes after them.", "values": {"host_band_gap_eV": 2.54, "stable_charges": [1, 0], "transition_levels": [{"charges": "+1/0", "above_valence_band_eV": 0.5, "below_conduction_band_eV": 2.04}]}, "structure": {"cell": {"a": 3.953, "c": 5.709}, "sites": [["Cd", "1a", 0, 0, 0], ["Zn", "1c", 0.5, 0.5, 0.5], ["S", "2g", 0, 0.5, 0.276]], "relaxed_in": "r²SCAN", "starting_structure": "a calculated one from the Materials Project"}, "ground_state": {"method": "r²SCAN", "program": "our DFT code", "energy_above_hull_meV_per_atom": 20, "magnetic_order": "none"}, "notes_on_the_results": {"notes": ["VASP then ran HSE06 on four of the defect's structures and on the perfect cell, with the atoms held. Those are the states that were stable in r²SCAN or might become so, and the hybrid hasn't tested any other charge. The valence-band top is the perfect cell's highest level, moved by r²SCAN's step from its k-point to the true top, and the gap of 2.5 eV is HSE06's by our DFT code.", "As the Fermi level rises through the gap, the defect's charge goes from +1 to 0. (+1/0) lies 0.50 eV above the valence-band top and 2.04 eV below the conduction-band bottom. No negative state was found to be stable in the gap.", "Counting from the valence-band top, the study from r²SCAN's energies, in the same gap, has (+1/0) at 0.52 eV.", "At a charge of 0, it has 1 S at 2.13 Å and 1 Zn at 2.26 Å, and one S atom has moved 1.1 Å away from it. At a charge of +1, with one unpaired electron and 84% of the atoms' spin on two S, it has 1 S at 2.02 Å and 1 Zn at 2.34 Å, and one S atom has moved 1.1 Å away from it.", "HSE06 often makes so wide a gap too narrow, by a few tenths of an eV or, in the widest, by over 2 eV, so levels may lie further from one edge or both than is given, and one just inside the true gap may be missed.", "The remaining notes are on the crystal's structure and ground state.", "Another structure of this formula, one built by analogy in space group I-42d, lies 12 meV per atom below the crystal."]}, "run_times": {"this_property": ["Our DFT code, r²SCAN single point (4 atoms, 96 k-points): 2 s on 4 vCPUs (Intel Xeon).", "Our DFT code, HSE06 single point (4 atoms, 108 k-points): 6 s on 16 vCPUs (Intel Xeon).", "Our DFT code, r²SCAN single point with band energies (4 atoms, 216 k-points, bands at 4 k-points): 4 s on 4 vCPUs (Intel Xeon).", "Our DFT code, r²SCAN DFPT Γ-point phonons, permittivity and Born charges with their ground state (4 atoms, 150 k-points, 600-point k-mesh for the field's response in a reduced basis): 1.7 min on 4 vCPUs (Intel Xeon).", "pydefect, finite-size charge corrections, 19 runs: 1 to 4 s each on 4 vCPUs, summing to 49 s.", "Its runs, timed or not, include those on the perfect crystal, and the semilocal search for the defect's structures."]}}